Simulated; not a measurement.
{"formula": "C4H7CdN3O6S", "space_group": "P-1", "property": "orbital make-up of the electronic states", "method": {"name": "r²SCAN+rVV10, with Löwdin's projections of the states", "program": "our DFT code", "known_error": "In our tests on 61 crystals, our DFT code and VASP agreed within 0.05 eV on a centre and 1 point on a share nine times in ten, but another choice of orbitals often changes a share by 10 to 60% of itself, and typically moves a centre by 0.1 eV, or by 0.3 for an early metal's d and 0.7 for a metal's p."}, "notes": ["Our DFT code projects the states on free atoms' orbitals, made orthogonal by Löwdin's method, and our own script averages over energy, so counts and shares are approximate.", "A shell's centre is the mean energy of the middle 80% of its filled states, over all its element's atoms, and its marks are the means around their 10% and 90% points. Its count includes its share of the bonds, so a formally empty shell has one too.", "In our tests against measurement (in arXiv:1505.05245 and arXiv:2007.11150), r²SCAN put the d states of Zn and Cd 1.6 to 3.2 eV too high.", "Energies are from the valence-band top, and states are counted down to −12 eV, or −17 for Cd 4d. A shell may have gaps between its marks, so its centre is a mean and needn't be a level. Weight in a distant band can pull a mark far out, and the centre too.", "The shares of the highest filled and the lowest empty state are means over any states that are degenerate with them. Those within 0.3 eV can differ, since a flatter band nearby can outweigh that state.", "The rest of the states lies in shells that aren't named, such as most elements' outer s, or in no orbital, as between the atoms. Most metals' empty p shells aren't projected on, so their neighbours' counts and shares take in part of that weight.", "The remaining notes are on the crystal's structure and ground state.", "The gap in r²SCAN+rVV10 is typically 20 to 30% too narrow, by our tests."], "caution": "Some of these results are doubtful; see the notes after them.", "values": {"filled_shells": {"Cd 4d": {"electrons_per_atom": 10.0, "centre_eV": -6.61, "lower_mark_eV": -7.6, "upper_mark_eV": -5.1}, "C 2p": {"electrons_per_atom": 2.1, "centre_eV": -6.52, "lower_mark_eV": -11.3, "upper_mark_eV": -2.4}, "O 2p": {"electrons_per_atom": 4.8, "centre_eV": -4.12, "lower_mark_eV": -8.1, "upper_mark_eV": -1.4}, "N 2p": {"electrons_per_atom": 3.5, "centre_eV": -6.03, "lower_mark_eV": -11.5, "upper_mark_eV": -2.1}, "H 1s": {"electrons_per_atom": 0.4, "centre_eV": -7.91, "lower_mark_eV": -11.4, "upper_mark_eV": -5.2}, "S 3p": {"electrons_per_atom": 4.5, "centre_eV": -1.57, "lower_mark_eV": -5.3, "upper_mark_eV": -0.2}}, "shares_within_0.3_eV_of_the_valence_band_top_percent": {"S 3p": 49, "N 2p": 27, "O 2p": 11, "C 2p": 6, "Cd 4d": 3, "the rest": 4}, "shares_within_0.3_eV_of_the_conduction_band_bottom_percent": {"O 2p": 46, "C 2p": 46, "N 2p": 2, "H 1s": 1, "the rest": 6}, "shares_of_the_highest_filled_state_percent": {"S 3p": 45, "N 2p": 25, "O 2p": 18, "C 2p": 6, "Cd 4d": 3, "the rest": 4}, "shares_of_the_lowest_empty_state_percent": {"O 2p": 46, "C 2p": 45, "N 2p": 2, "the rest": 6}}, "structure": {"cell": {"a": 6.135, "b": 8.382, "c": 9.814, "alpha": 66.99, "beta": 83.76, "gamma": 77.98}, "sites": [["Cd", "2i", 0.054, 0.2307, 0.3614], ["C", "2i", 0.0616, 0.5604, 0.4322], ["C", "2i", 0.2516, 0.1056, 0.813], ["C", "2i", 0.3993, 0.0261, 0.1697], ["C", "2i", 0.4347, 0.9252, 0.5473], ["O", "2i", 0.0999, 0.6986, 0.4399], ["O", "2i", 0.1141, 0.5145, 0.3248], ["O", "2i", 0.2253, 0.9607, 0.5387], ["O", "2i", 0.255, 0.575, 0.7784], ["O", "2i", 0.3164, 0.6283, 0.0429], ["O", "2i", 0.4527, 0.2183, 0.3748], ["N", "2i", 0.3626, 0.2295, 0.7313], ["N", "2i", 0.3891, 0.9486, 0.8751], ["N", "2i", 0.4205, 0.8548, 0.2562], ["H", "2i", 0.0731, 0.1241, 0.8289], ["H", "2i", 0.2346, 0.5888, 0.1372], ["H", "2i", 0.2835, 0.4612, 0.7686], ["H", "2i", 0.2891, 0.5643, 0.9842], ["H", "2i", 0.2939, 0.7908, 0.3198], ["H", "2i", 0.3462, 0.8255, 0.9436], ["H", "2i", 0.383, 0.6322, 0.7287], ["S", "2i", 0.1587, 0.176, 0.1206]], "relaxed_in": "r²SCAN+rVV10", "starting_structure": "a measured one from the Crystallography Open Database"}, "ground_state": {"method": "r²SCAN+rVV10", "program": "our DFT code", "energy_above_hull_meV_per_atom": 136, "magnetic_order": "none"}, "notes_on_the_results": {"notes": ["What a shell has below the lowest energy that is counted, as in the 2s bands of N, O and F, is left out, so its count can be short. That limit may run through a band here, so the marks and centres of C 2p, N 2p and H 1s may depend on it.", "The remaining notes are on the crystal's structure and ground state.", "Its volume ends 5% smaller than in the measured structure from which it began. The calculation leaves out thermal and zero-point expansion."]}, "run_times": {"this_property": ["Our DFT code, r²SCAN+rVV10 single point with density of states (44 atoms, 60 k-points, 480-point k-mesh for the density of states): 1.8 min on 16 vCPUs (AMD EPYC)."]}}